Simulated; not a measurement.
{"formula": "ScTi2", "space_group": "Cmcm", "property": "electric field gradients and quadrupole couplings", "method": {"name": "r²SCAN", "program": "dft", "known_error": "In our tests on 74 crystals, none a known magnet or with a U, 83 quadrupole couplings lay typically 10% from the measured ones, but small ones can be far off, and in four salts with nearly degenerate d orbitals Fe's Mössbauer splittings were mostly 1.6 to 3 times too large."}, "notes": ["The gradients are for atoms at rest. Vzz is the tensor's principal value of largest size. A coupling is the size of eQVzz/h, for the isotope's tabulated quadrupole moment Q (Stone, IAEA, INDC(NDS)-0833, 2021). A site's number counts its element's sites in the structure's order.", "The gradients are those of the magnetic state, whose order, uneven filling of the orbitals or slight distortion can give a site a gradient or an asymmetry that the structure's symmetry forbids. Where it makes a site's atoms differ, the largest is given. An NQR line leaves out the hyperfine field of that order, which would split it.", "The remaining notes are on the crystal's structure and ground state.", "r²SCAN can give a metal moments that are too large, or that the real one lacks, and can choose the wrong order."], "caution": "Some of these results are doubtful; see the notes after them.", "structure": {"cell": {"a": 3.053, "b": 15.958, "c": 4.869}, "sites": [["Sc", "4c", 0, 0.0589, 0.25], ["Ti", "4c", 0, 0.3776, 0.25], ["Ti", "4c", 0, 0.7276, 0.25]], "relaxed_in": "r²SCAN", "starting_structure": "a calculated one from the Open Quantum Materials Database"}, "values": {"sites": {"Sc": {"Vzz_1e21_V_per_m2": -1.33, "asymmetry": 0.67, "Vzz_axis": "along b", "isotope": "45Sc", "quadrupole_coupling_size_MHz": 7.1, "highest_NQR_line_MHz": 1.45}, "Ti1": {"Vzz_1e21_V_per_m2": 1.48, "asymmetry": 0.31, "isotope": "49Ti", "quadrupole_coupling_size_MHz": 8.82, "highest_NQR_line_MHz": 1.87}, "Ti2": {"Vzz_1e21_V_per_m2": 1.14, "asymmetry": 0.22, "isotope": "49Ti", "quadrupole_coupling_size_MHz": 6.82, "highest_NQR_line_MHz": 1.45}}}, "ground_state": {"method": "r²SCAN", "program": "dft", "energy_above_hull_meV_per_atom": 60, "magnetic_order": "antiferromagnetic"}, "notes_on_the_results": {"notes": ["At Ti1 and Ti2, a coarser mesh of k-points may change the gradient by up to a quarter, or by 0.04 × 10²¹ V/m² where it is small.", "The remaining notes are on the crystal's structure and ground state.", "In its magnetic order, a distortion strains the crystal by up to 0.3% and shifts atoms by up to 0.04 Å, which is averaged out in the structure that is given."]}, "run_times": {"this_property": ["r²SCAN single point with electric field gradients, 2 runs (12 atoms, spin-polarised): 68 s (384 k-points) and 2.2 min (792 k-points) on 16 vCPUs (AMD EPYC)."]}}